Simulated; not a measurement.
{"material": "amorphous C₅₅Si₄₅ at 2.660 g/cm³", "nominal_atomic_percent": {"C": 55.0, "Si": 45.0}, "how_its_cells_were_made": "Learned potentials (NEPs) cooled 6 melts of about 100 atoms (starting temperature 3500 to 4100 K) at 8 to 31 K/ps, at the stated density. Of several coolings of each, the amorphous one of lowest energy was annealed by the learned potential PET-MAD. The amorphous ones were 5 from the NEP fitted to PBEsol. VASP, in r²SCAN+rVV10 without spin, then relaxed each glass's atoms at 0 K. Springs hindered gas molecules from forming while it was hot. The density is an input. So fast a quench leaves far more dangling bonds than a real film has, and the composition may really crystallise or unmix.", "remarks": ["Some of these results are doubtful; see the notes after them."], "cell": "Number 2 of 5. One cell's values scatter about the glass's.", "atoms_in_the_cell": {"C": 55, "Si": 45}, "structure": {"method": "A learned potential's quench, last relaxed in r²SCAN+rVV10 by our DFT code.", "cubic_cell_side_angstrom": 10.631, "positions_angstrom": {"C": [[0.67, 2.03, 6.45], [9.19, 10.58, 10.02], [5.32, 10.28, 8.56], [4.32, 2.06, 0.7], [8.68, 8.14, 1.13], [0.45, 5.73, 1.02], [8.78, 8.22, 4.57], [2.92, 3.99, 2.35], [9.01, 7.02, 7.61], [5.7, 4.87, 1.24], [5.97, 2.2, 6.34], [3.26, 8.48, 8.55], [3.94, 9.56, 0.93], [6.67, 0.13, 1.47], [5.72, 7.18, 10.3], [8.68, 2.0, 4.84], [1.03, 8.46, 10.3], [0.39, 9.89, 8.05], [6.1, 3.7, 4.38], [8.67, 10.58, 6.66], [3.29, 6.84, 1.64], [5.81, 9.52, 5.15], [10.47, 2.74, 0.1], [4.89, 10.25, 4.02], [8.71, 2.7, 8.11], [1.03, 7.24, 6.69], [2.16, 0.81, 2.87], [7.93, 2.84, 1.54], [0.62, 4.63, 8.54], [5.97, 3.59, 5.76], [6.45, 6.4, 5.61], [5.61, 2.58, 3.52], [1.27, 2.21, 10.62], [0.1, 3.44, 3.18], [1.57, 0.86, 0.03], [0.85, 9.88, 4.91], [9.49, 0.51, 2.57], [8.41, 5.22, 10.33], [5.62, 0.89, 9.04], [7.51, 2.48, 0.04], [5.9, 4.26, 8.56], [0.8, 7.13, 3.5], [8.54, 7.83, 8.63], [0.87, 8.39, 2.38], [3.62, 5.48, 7.04], [3.5, 0.69, 5.97], [8.37, 5.66, 2.84], [3.66, 8.47, 7.24], [9.89, 4.58, 6.02], [8.8, 5.22, 5.5], [3.24, 4.79, 10.12], [6.09, 7.83, 2.79], [8.39, 0.83, 3.84], [3.67, 7.32, 4.67], [3.26, 2.71, 8.28]], "Si": [[7.57, 3.86, 9.27], [4.76, 9.89, 6.76], [5.22, 6.72, 1.5], [0.52, 10.26, 3.09], [7.59, 4.67, 1.4], [8.02, 7.53, 2.82], [8.47, 10.1, 1.1], [10.36, 3.32, 7.5], [1.81, 2.74, 2.86], [10.18, 2.94, 4.92], [10.56, 7.66, 0.92], [4.65, 3.42, 2.02], [2.66, 4.61, 8.33], [2.41, 8.38, 1.08], [2.45, 1.79, 6.96], [5.46, 5.11, 6.79], [8.22, 6.99, 5.89], [4.68, 8.87, 9.79], [10.31, 4.66, 10.3], [5.1, 5.25, 10.03], [3.12, 0.61, 1.12], [9.03, 1.79, 9.79], [0.43, 10.22, 9.91], [5.46, 7.67, 4.62], [2.94, 7.0, 6.31], [3.05, 2.9, 10.17], [0.05, 0.17, 6.43], [9.03, 9.66, 8.31], [1.38, 8.35, 8.4], [5.4, 9.59, 2.28], [7.06, 1.59, 2.71], [6.01, 1.32, 0.14], [7.35, 5.06, 4.39], [5.18, 2.49, 8.05], [2.66, 6.89, 3.37], [10.38, 5.42, 2.76], [2.4, 5.32, 1.09], [7.84, 7.12, 10.25], [2.85, 10.46, 4.44], [10.56, 5.88, 7.31], [5.01, 1.34, 4.88], [7.95, 1.74, 6.55], [9.72, 2.37, 1.89], [7.9, 9.88, 5.04], [0.22, 8.1, 5.03]]}}, "density": {"method": "It's an input.", "g_per_cm3": 2.66}, "pressure": {"method": "The static pressure at that density, in r²SCAN+rVV10 by our DFT code.", "known_error": "It was within 1.5 GPa of VASP's in 19 films. It depends on the quench, and isn't a prediction of a deposited film's stress.", "caution": "Some of these results are doubtful; see the notes after them.", "gpa": -11.8, "notes_on_the_results": {"caution": ["At this density the quenched network is strongly stretched, so the values below aren't those of a film that is free of stress."]}}, "thermal_conductivity": {"method": "Calculated by the harmonic theory of Allen and Feldman, in r²SCAN+rVV10 without spin, by our plane-wave PAW DFT code. That relaxed the cell's atoms again at its volume, to 0.003 eV/Å, and found its force constants by perturbation theory, at 500 eV and the k-point (¼, ¼, ¼). They were interpolated to 4×4×4 wavevectors. The long-ranged forces of the Born charges are left out in this cell, where the filled and empty levels at that k-point, which may be a defect's, lie within 0.5 eV, and the levels there are smeared by 0.05 eV. A mode's diffusivity sums its couplings to the others by the heat flux, and we gave that sum's delta function a Gaussian's standard deviation of 1.7 meV, which is four spacings of the lower half of the modes. The modes have Bose–Einstein statistics, and the structure is frozen at every temperature. Anharmonicity, the long free paths of sound waves, any electrons' heat and a film's interfaces are left out.", "known_error": "It failed its check, and can read far too low. For 17 films of silicon nitride, silicon and carbon at room temperature, it gave a median 0.7 of the measured value, and 0.4 to 1.0 for eight in ten. It told them apart no better than one constant does. Hydrogenated silicon came out at a third of the measured value, and a bulk diamond-like carbon at under a tenth. Three carbon films read 0.8 to 1.5 at room temperature, and 0.4 to 0.9 at 100 K.", "cautions": ["Some of these results are doubtful; see the notes after them."], "at_300_k_w_per_m_k": 1.41, "along_x_y_and_z_at_300_k_w_per_m_k": [1.38, 1.4, 1.45], "by_temperature_w_per_m_k": {"100 K": 0.574, "150 K": 0.909, "200 K": 1.14, "250 K": 1.3, "300 K": 1.41, "400 K": 1.54, "500 K": 1.61, "600 K": 1.65}, "notes_on_the_results": {"cautions": ["In this cell, halving or doubling the Gaussian changes the value at 300 K by 16%.", "In this cell, halving or doubling the Gaussian changes the value at 100 K by 32%."]}}, "notes_on_the_results": {"remarks": ["1 of the 6 melts ended with crystallites or stacked layers, and is left out."]}, "run_times": ["r²SCAN+rVV10 relaxation, perturbation theory and Allen–Feldman sums in our DFT code (100 atoms): 401 s on 16 vCPUs (AMD EPYC)."]}